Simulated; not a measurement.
{"formula": "SrCa2SnTe4", "space_group": "P2/m", "property": "large polarons", "method": {"name": "r²SCAN+rVV10, by Fröhlich's model and Feynman's solution of it, from the band masses, the Born charges and the vibrations at Γ, with the response to a field in r²SCAN", "program": "dft", "known_error": "In our tests on six simple semiconductors and halides, the electrons' coupling lay within 20% of the value that follows from measurements in five (listed by Devreese, arXiv:cond-mat/0004497) and was half of it in CuCl (whose measured phonon we took from memory), and holes, edges of d or f bands and compounds of Pb, Bi or Po weren't tested."}, "notes": ["Spin–orbit coupling is left out. Where an edge is made of the levels of Sn or Te, other than s levels, it can change that carrier's mass severalfold, and the other values change with the mass.", "Masses are in electron masses, at the polar phonons' energy from each band edge, and α is the Fröhlich coupling. The model leaves out short-range forces, which can trap a carrier whatever its α.", "Here k is in the reciprocal vectors of the cell that is given.", "The remaining notes are on the crystal's structure and ground state.", "The gap in r²SCAN+rVV10 is typically 20 to 30% too narrow, by our tests."], "values": {"electron_frohlich_coupling": null, "electron_polaron_binding_meV": null, "electron_polaron_mass_m_e": null, "hole_frohlich_coupling": 3.13, "hole_polaron_binding_meV": 58, "hole_polaron_mass_m_e": 2.9, "mean_longitudinal_polar_phonon_meV": 18}, "structure": {"cell": {"a": 7.885, "b": 4.548, "c": 7.912, "beta": 109.41}, "sites": [["Sr", "1a", 0, 0, 0], ["Ca", "1f", 0, 0.5, 0.5], ["Ca", "1g", 0.5, 0, 0.5], ["Sn", "1e", 0.5, 0.5, 0], ["Te", "2m", 0.2536, 0, 0.7444], ["Te", "2n", 0.2584, 0.5, 0.2593]], "relaxed_in": "r²SCAN+rVV10", "starting_structure": "a calculated one from the Alexandria database"}, "ground_state": {"method": "r²SCAN+rVV10", "program": "dft", "energy_above_hull_meV_per_atom": 35, "magnetic_order": "none"}, "notes_on_the_results": {"notes": ["ε∞ is 7.86 and ε₀ is 24.9, and 1/ε∞ − 1/ε₀, as a mean over directions, is 0.0861. The longitudinal polar modes that screen most lie between 10 and 26 meV.", "Electrons, at Γ: the conductivity mass is 0.38, and α uses ⟨√m⟩² = 0.43. Summed over the polar modes, α is 1.59, and with a mean phonon of 18 meV the length √(ħ/2mω) is 22.1 Å. The polaron is bound by 29.3 meV, and its mass is 0.54. With the band's anisotropy, the coupling adds to the polaron's mass, to first order, as α = 1.85 would in a round band. By direction and band, the masses run from about 0.27 to 1.5 or more, so one mass stands for them only roughly. None of these numbers for the electrons counts as a value, since in r²SCAN+rVV10 another valley at the zone-boundary point k = (0.5, 0.5, −0.5), or a flat stretch of the band, lies within 0.05 eV of their edge, and the model leaves that out.", "Holes, at the zone-boundary point k = (0, 0, 0.5): the conductivity mass is 1.0, and α uses ⟨√m⟩² = 1.6. Summed over the polar modes, α is 3.13, and with a mean phonon of 18 meV the length √(ħ/2mω) is 11.5 Å. The polaron is bound by 58.2 meV, and its mass is 2.9. With the band's anisotropy, the coupling adds to the polaron's mass, to first order, as α = 4.78 would in a round band. By direction and band, the masses run from about 0.34 to 7.8 or more, so one mass stands for them only roughly. The band is no ellipsoid, and by a rough estimate its warping could change the polaron's mass by a tenth to a fifth.", "Each band within 0.12 eV of an edge is calculated out to 0.4 Å⁻¹ from it, and interpolated smoothly between the calculated directions. The conductivity mass is from the carriers' mean squared speed in those bands, by Boltzmann's weights. Their kT is set to two fifths of the phonons' energy, so that a parabolic band's current would be carried at that energy.", "For the coupling and the range of masses, a band is taken as a parabola in each direction, which understates α and the polaron's mass where it flattens further out. Where it doesn't reach the phonons' energy, the parabola is fitted where it comes nearest to that, and is rough. In the coupling, a split-off band counts by its Boltzmann factor at 300 K, or is left out if it's over 0.04 eV away and flat in some direction. A polaron's mass is the conductivity mass times the factor that Feynman's whole solution gives for the ellipsoid that best fits its band."]}, "run_times": {"this_property": ["r²SCAN+rVV10 finite-difference Γ-point phonons with their ground state (8 atoms, 54 k-points): 74 s on 16 vCPUs (Intel Xeon).", "r²SCAN DFPT permittivity and Born charges with their ground state (8 atoms, 54 k-points, 250-point k-mesh for the density and further k-points of its own for the field's response): 61 s on 16 vCPUs (Intel Xeon).", "r²SCAN+rVV10 single point with band energies, 2 runs (8 atoms, 32 k-points, bands at 105 k-points): 6 to 7 s each on 16 vCPUs (Intel Xeon).", "r²SCAN+rVV10 single point with band energies, 5 runs (8 atoms, 32 k-points): from 11 s (bands at 9 k-points) to 24 s (bands at 53 k-points) on 4 vCPUs (Intel Xeon), summing to 89 s.", "r²SCAN+rVV10 single point with band energies (8 atoms, 32 k-points, bands at 169 k-points): 37 s on 4 vCPUs (Intel Xeon).", "Together these used 48 vCPU-minutes."]}}